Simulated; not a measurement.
{"formula": "Ta4Nb3Co6", "space_group": "R-3m", "property": "Bader charges", "method": {"name": "r²SCAN, with Bader's analysis of the density", "program": "our DFT code", "known_error": "In our tests on over 100 crystals, our DFT code's and VASP's mean charges of an element differed by 0.01 e in the median, and by about 0.3 e at most, in perchlorates, where our DFT code's match a calculation with all the electrons."}, "notes": ["Sites are numbered by element in the order of the structure's list, and are given only where an element's atoms differ by 0.05 e or more.", "A Bader charge is not an oxidation state: in a salt it's usually smaller, and in an alloy it also counts how the atoms share the space.", "Our own script averages the atoms' charges, and gives any maximum of the density on a bond between two like atoms of a non-metal or metalloid to those atoms.", "Electrons between the atoms, as in an electride, count as an atom's unless the density has a maximum there.", "The values leave out spin–orbit coupling.", "The remaining notes are on the crystal's structure and ground state.", "r²SCAN puts the magnetic metals Cr, Fe and Co too low in energy beside many of their compounds, so one that has been made can seem unstable, most of all where that element is among its competing phases."], "caution": "The crystal's structure or ground state is in some doubt; see the notes after the results.", "structure": {"cell": {"a": 4.963, "c": 25.958}, "sites": [["Ta", "6c", 0, 0, 0.1654], ["Ta", "6c", 0, 0, 0.3471], ["Nb", "3a", 0, 0, 0], ["Nb", "6c", 0, 0, 0.4514], ["Co", "18h", 0.1623, 0.8377, 0.7446]], "relaxed_in": "r²SCAN", "starting_structure": "a calculated one from the Open Quantum Materials Database"}, "values": {"mean_charges_e": {"Ta": 0.68, "Nb": 0.62, "Co": -0.77}, "charges_of_unlike_sites_e": {"Nb1": 0.53, "Nb2": 0.67}, "mean_basin_volumes_Å3": {"Ta": 15.5, "Nb": 14.4, "Co": 13.2}}, "ground_state": {"method": "r²SCAN", "program": "our DFT code", "energy_above_hull_meV_per_atom": 54, "magnetic_order": "ferrimagnetic", "kind_of_order_is_decided_in_this_method": false}, "notes_on_the_results": {"notes": ["The remaining notes are on the crystal's structure and ground state.", "Another structure of this formula, one from OQMD in space group R-3m too but with its atoms arranged differently, lies 9 meV per atom below the crystal.", "The magnetic order is undecided, since the lowest states are too close to rank with confidence. DFT often gives a metal weak moments that the real one lacks, so this one's may not be real.", "In its magnetic order, a distortion strains the crystal by up to 0.8%, which is averaged out in the structure that is given."]}, "run_times": {"this_property": ["Our DFT code, r²SCAN single point with Bader charges (13 atoms, 500 k-points, spin-polarised): 83 s on 16 vCPUs (AMD EPYC)."]}}